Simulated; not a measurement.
{"formula": "RbK2CoH6", "space_group": "Fm-3m", "property": "band gap", "method": {"name": "HSE06, without phonons or spin–orbit coupling, but for the values that name the coupling", "program": "dft", "known_error": "In our tests on eight compounds of Cr, Fe, Co or Ni without moments, HSE06's gap was always wider than the measured one, by 0.5 to 2.3 eV, about as much as it lay above plain r²SCAN's."}, "notes": ["If this gap lies between the filled and the empty d levels of Co, HSE06 may overstate it, since in pyrite it sets such levels over 1 eV farther apart than GW does (Zhang and Jiang, 2021, Front. Chem. 9, 747972)."], "values": {"band_gap_eV": 4.58, "gap_type": "direct", "valence_top_at": "X", "conduction_bottom_at": "X", "least_direct_gap_eV": 4.58, "band_gap_with_spin_orbit_eV": 4.54}, "structure": {"cell": {"a": 8.302}, "sites": [["Rb", "4a", 0, 0, 0], ["K", "8c", 0.25, 0.25, 0.25], ["Co", "4b", 0.5, 0.5, 0.5], ["H", "24e", 0.3137, 0, 0]], "relaxed_in": "r²SCAN", "starting_structure": "a calculated one from the Alexandria database"}, "ground_state": {"method": "r²SCAN", "program": "dft", "energy_above_hull_meV_per_atom": 18, "band_gap_eV": 2.65, "magnetic_order": "none"}, "notes_on_the_results": {"notes": ["The valence bands are as high at W, to within 0.01 eV.", "The gap with spin–orbit coupling is HSE06's, less the 0.04 eV that the coupling takes from the gap in r²SCAN on this structure."]}, "run_times": {"this_property": ["HSE06 single point with band energies (10 atoms, 4×4×4 k-mesh, bands at 1 k-point): 8 s on 16 vCPUs (Intel Xeon).", "r²SCAN+SOC single point with band energies (10 atoms, 4×4×4 k-mesh, with a search for the band edges over many further k-points): 6 s on 16 vCPUs (Intel Xeon).", "Together these used 3.7 vCPU-minutes.", "Of these, the runs added for a study of the band edges with spin–orbit coupling (methods run: r²SCAN+SOC) used 96 vCPU-seconds.", "A calculation may also rest on runs that weren't added for it."]}}